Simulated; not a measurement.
{"formula": "Bi4Si3O12", "space_group": "I-43d", "property": "relaxed structure and ground state", "method": {"name": "BEEF-vdW", "program": "VASP 6.6.1", "in_general": "The crystal is relaxed with density functional theory in VASP, a plane-wave PAW code, using BEEF-vdW, a nonlocal van der Waals functional that was trained on molecules, solids and surfaces, with spin. DFT starts from a learned potential's guess (PET-MAD or PET-OMat) where that lies near the starting structure, and from the starting structure too where the guess goes far. A few collinear magnetic orders are tried wherever a moment survives, and the relaxation keeps the starting symmetry unless such an order lowers it. All this is at 0 K, for perfectly ordered crystals, without zero-point energy, spin–orbit coupling or a Hubbard U. VASP gives the energies, forces and stresses, and our own optimiser moves the atoms and the cell, with the stress corrected for the finite cutoff.", "caveats": ["Spin–orbit coupling, which is left out, may narrow this gap. In our tests on 266 insulators with bismuth, pooled over methods from PBE and r²SCAN to hybrids and G₀W₀, it took 0.45 eV off the gap in the median, and up to 1.7."]}, "structure": {"cell": {"a": 10.491}, "sites": [["Bi", "16c", 0.0858, 0.0858, 0.0858], ["Si", "12a", 0.375, 0, 0.25], ["O", "48e", 0.0395, 0.1176, 0.6915]], "relaxed_in": "BEEF-vdW", "starting_structure": "a measured one from the Crystallography Open Database", "before_relaxation": {"space_group": "I-43d", "cell": {"a": 10.287}, "sites": [["Bi", "16c", 0.0849, 0.0849, 0.0849], ["Si", "12a", 0.375, 0, 0.25], ["O", "48e", 0.0389, 0.119, 0.691]]}}, "values": {"volume_Å3_per_atom": 15.19, "density_g_per_cm3": 6.4, "formation_energy_eV_per_atom": -2.033, "band_gap_eV": 3.98, "least_direct_gap_eV": 4.08, "magnetic_order": "none"}, "measured": ["Measured at an unlisted temperature: a = 10.287 Å (Zeitschrift für Kristallographie 212, 48, 1997; COD 9011510). The relaxed volume is 6.1% larger. In the measured cell, the relaxed fractional coordinates put every atom within 0.02 Å of its measured place."], "notes_on_the_results": {"notes": ["Relaxed Bi₄Si₃O₁₂: space group I-43d, 38 atoms in the primitive cell, 15.19 Å³ per atom, 6.40 g/cm³", "Neighbours: Bi has 6 O (3 at 2.21 and 3 at 2.65 Å). Si has 4 O at 1.64 Å [SiO₄ tetrahedron, angles 107 to 114°]. O has 1 Si at 1.64 Å and 2 Bi at 2.21 and 2.65 Å. The shortest Bi–Si distance is 3.60 Å and Bi–Bi 3.89 Å.", "Formation energy: −2.033 eV per atom, from rhombohedral Bi (space group R-3m), Si (space group Fd-3m) and O₂ molecules.", "Magnetism: no moments survive from a start with parallel spins.", "Band gap (BEEF-vdW): 3.98 eV, indirect, from H to a point near k = (0.5, 0, 0). At their nearest, the two edges' k-points lie 0.30 Å⁻¹ apart. The least direct gap is 4.08 eV, at a point near k = (0.67, 0, 0). Spin–orbit coupling, which is left out, may narrow this gap. In our tests on 266 insulators with bismuth, pooled over methods from PBE and r²SCAN to hybrids and G₀W₀, it took 0.45 eV off the gap in the median, and up to 1.7. Here k is in the reciprocal axes of the conventional cell."]}, "run_times": {"this_calculation": ["The learned potential PET-MAD, first guess at the structure, which DFT may not use (38 atoms): 10 s on 4 vCPUs (AMD EPYC).", "VASP, BEEF-vdW single point, 2 runs (38 atoms): 2.9 min (2×2×2 k-mesh, spin-polarised, light settings) and 13 min (32 k-points) on 32 vCPUs (AMD EPYC).", "The learned potential PET-OMat, finite-difference Hessian to precondition DFT's relaxation (38 atoms): 6 s on 4 vCPUs (AMD EPYC).", "VASP, BEEF-vdW relaxation (38 atoms, 2×2×2 k-mesh, 3 steps): 6.0 min on 32 vCPUs (AMD EPYC).", "VASP, BEEF-vdW single point with band energies (38 atoms, 3×3×3 k-mesh, bands at 46 k-points): 5.6 min on 32 vCPUs (AMD EPYC).", "Together these used 15 vCPU-hours."]}}